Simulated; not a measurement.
{"formula": "LiAg2AsSe4", "space_group": "I-4", "property": "electric field gradients and quadrupole couplings", "method": {"name": "r²SCAN+rVV10", "program": "dft", "known_error": "In our tests on 74 crystals, 83 quadrupole couplings of various elements lay typically 10% from the measured ones, and within 25% four times in five, though small ones can be far off."}, "notes": ["The gradients are for atoms at rest. Vzz is the tensor's principal value of largest size. A coupling is the size of eQVzz/h, for the isotope's tabulated quadrupole moment Q (Stone, IAEA, INDC(NDS)-0833, 2021). A site's number counts its element's sites in the structure's order.", "The remaining notes are on the crystal's structure and ground state.", "r²SCAN+rVV10 puts Cu's and Ag's filled d levels too high, so such a compound's gap is typically 0.6 to 1.1 eV too narrow, and can close."], "values": {"sites": {"Li": {"Vzz_1e21_V_per_m2": -0.04, "asymmetry": 0.0, "isotope": "7Li", "quadrupole_coupling_size_MHz": 0.039, "highest_NQR_line_MHz": 0.019}, "Ag1": {"Vzz_1e21_V_per_m2": -1.35, "asymmetry": 0.0}, "Ag2": {"Vzz_1e21_V_per_m2": 8.4, "asymmetry": 0.0}, "As": {"Vzz_1e21_V_per_m2": -0.101, "asymmetry": 0.0, "Vzz_axis": "along c", "isotope": "75As", "quadrupole_coupling_size_MHz": 0.76, "highest_NQR_line_MHz": 0.38}, "Se": {"Vzz_1e21_V_per_m2": 48.1, "asymmetry": 0.21}}}, "structure": {"cell": {"a": 5.928, "c": 11.226}, "sites": [["Li", "2a", 0, 0, 0], ["Ag", "2b", 0, 0, 0.5], ["Ag", "2c", 0, 0.5, 0.25], ["As", "2d", 0, 0.5, 0.75], ["Se", "8g", 0.2193, 0.2647, 0.8725]], "relaxed_in": "r²SCAN+rVV10", "starting_structure": "a calculated one from the Alexandria database"}, "ground_state": {"method": "r²SCAN+rVV10", "program": "dft", "energy_above_hull_meV_per_atom": 53, "magnetic_order": "none"}, "notes_on_the_results": {"notes": ["By Löwdin's projections, As's p orbital along the axis of Vzz holds 0.94 electrons, and the two across it 0.94 each on average. These counts move charge from anions to cations, so they compare only between sites with like neighbours, and to about 0.03 electron. In our tests an imbalance of under 0.2 electron followed the gradient poorly."]}, "run_times": {"this_property": ["r²SCAN+rVV10 single point with electric field gradients (8 atoms, 200 k-points): 44 s on 4 vCPUs (Intel Xeon).", "r²SCAN+rVV10 single point (8 atoms, 200 k-points): 51 s on 4 vCPUs (Intel Xeon).", "Together these used 6.3 vCPU-minutes."]}}